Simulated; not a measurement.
{"formula": "NiZnGe", "space_group": "I4/mmm", "property": "electric field gradients and quadrupole couplings", "method": {"name": "r²SCAN", "program": "our DFT code", "known_error": "In our tests on 74 crystals, 83 quadrupole couplings of various elements lay typically 10% from the measured ones, and within 25% four times in five, though small ones can be far off."}, "notes": ["The gradients are for atoms at rest. Vzz is the tensor's principal value of largest size. A coupling is the size of eQVzz/h, for the isotope's tabulated quadrupole moment Q (Stone, IAEA, INDC(NDS)-0833, 2021).", "The gradient at Ni is less sure than the known error says. In our repeats of gradients over 0.3 × 10²¹ V/m² that passed our other checks, our DFT code's and VASP's sizes differed by over a quarter at 17 of 48 sites of Ni and 12 of 44 of Ir, against 4% of all others."], "caution": "Some of these results are doubtful; see the notes after them.", "values": {"sites": {"Ni": {"Vzz_1e21_V_per_m2": -3.19, "asymmetry": 0.0, "isotope": "61Ni", "quadrupole_coupling_size_MHz": 12.5, "highest_NQR_line_MHz": 6.25}, "Zn": {"Vzz_1e21_V_per_m2": 11.1, "asymmetry": 0.75, "Vzz_axis": "at right angles to c", "isotope": "67Zn", "quadrupole_coupling_size_MHz": 32.9, "highest_NQR_line_MHz": 9.06}, "Ge": {"Vzz_1e21_V_per_m2": -5.88, "asymmetry": 0.0, "isotope": "73Ge", "quadrupole_coupling_size_MHz": 27.9, "highest_NQR_line_MHz": 4.64}}}, "structure": {"cell": {"a": 3.992, "c": 11.037}, "sites": [["Ni", "4e", 0, 0, 0.1258], ["Zn", "4c", 0, 0.5, 0], ["Ge", "4d", 0, 0.5, 0.25]], "relaxed_in": "r²SCAN", "starting_structure": "a calculated one, made by putting other elements into a structure from the Materials Project or the Crystallography Open Database and relaxing it with the learned potential PET-OMat"}, "ground_state": {"method": "r²SCAN", "program": "our DFT code", "energy_above_hull_meV_per_atom": 32, "magnetic_order": "none"}, "notes_on_the_results": {"notes": ["At Ni and Ge, a coarser mesh of k-points may change the gradient by up to a quarter, or by 0.04 × 10²¹ V/m² where it is small.", "The remaining notes are on the crystal's structure and ground state.", "Another structure of this formula, one built by analogy with a form of MgNiGe, in space group Pnma, lies 12 meV per atom below the crystal."]}, "run_times": {"this_property": ["Our DFT code, r²SCAN single point with electric field gradients (6 atoms, 4,608 k-points): 11 s on 16 vCPUs (AMD EPYC).", "Our DFT code, r²SCAN single point with electric field gradients (6 atoms, 2,048 k-points): 23 s on 4 vCPUs (AMD EPYC).", "Together these used 4.5 vCPU-minutes."]}}